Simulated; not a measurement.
{"formula": "BeCl2", "space_group": "Ibam", "property": "infrared spectrum", "method": {"name": "r²SCAN+rVV10, from the harmonic vibrations at Γ and the Born charges, with the response to a field in r²SCAN", "program": "dft", "known_error": "In our tests of r²SCAN on 200 measured infrared and Raman lines of 41 crystals, half of the frequencies were within 1.6% and nine in ten within 7%, soft ones worst, but no intensity was compared with a measurement."}, "notes": ["Only a few kinds of bond are examined in naming a mode's motion, so it may also stretch others.", "The lines are at their harmonic, transverse frequencies. Stability away from Γ wasn't calculated. Intensities are areas, averaged over directions and for a mole of the formula as it's written. A relative one has the largest as 100, and is null where symmetry forbids the line. Brackets give the direction of the field that is absorbed. Only the main shares of the kinetic energy are given.", "The remaining notes are on the crystal's structure and ground state.", "A real form can lie above another if it is made at high pressure or temperature. DFT can also misrank two forms, as r²SCAN puts rutile above anatase, and hcp Co above bcc.", "The gap of a halide in r²SCAN+rVV10 is typically 25 to 35% too narrow, by our tests."], "caution": "The crystal's structure or ground state is in some doubt; see the notes after the results.", "structure": {"cell": {"a": 5.155, "b": 9.693, "c": 5.204}, "sites": [["Be", "4a", 0, 0, 0.25], ["Cl", "8j", 0.2129, 0.1135, 0]], "relaxed_in": "r²SCAN+rVV10", "starting_structure": "a measured one from the Crystallography Open Database"}, "values": {"infrared_active_lines": 5, "strongest_line_cm-1": 490, "its_intensity_km_per_mol": 624, "total_intensity_km_per_mol": 1079, "highest_polar_longitudinal_frequency_cm-1": 653, "lines": [{"frequency_cm-1": 79, "symmetry": "B1g", "relative_intensity": null, "raman_active": true, "kinetic_energy": "Cl 100%"}, {"frequency_cm-1": 152, "symmetry": "Ag", "relative_intensity": null, "raman_active": true, "kinetic_energy": "Cl 100%"}, {"frequency_cm-1": 170, "symmetry": "B3u (∥ a)", "relative_intensity": 0, "raman_active": false, "kinetic_energy": "Cl 96%"}, {"frequency_cm-1": 172, "symmetry": "B2u (∥ b)", "relative_intensity": 0, "raman_active": false, "kinetic_energy": "Cl 96%"}, {"frequency_cm-1": 172, "symmetry": "B3g", "relative_intensity": null, "raman_active": true, "kinetic_energy": "Cl 86%"}, {"frequency_cm-1": 179, "symmetry": "B2g", "relative_intensity": null, "raman_active": true, "kinetic_energy": "Cl 87%"}, {"frequency_cm-1": 280, "symmetry": "Au", "relative_intensity": null, "raman_active": false, "kinetic_energy": "Cl 100%"}, {"frequency_cm-1": 287, "symmetry": "B1g", "relative_intensity": null, "raman_active": true, "kinetic_energy": "Cl 94%"}, {"frequency_cm-1": 338, "symmetry": "Ag", "relative_intensity": null, "raman_active": true, "kinetic_energy": "Cl 100%"}, {"frequency_cm-1": 424, "symmetry": "B3g", "relative_intensity": null, "raman_active": true, "kinetic_energy": "Be 86%", "motion": "stretches Be–Cl"}, {"frequency_cm-1": 425, "symmetry": "B2g", "relative_intensity": null, "raman_active": true, "kinetic_energy": "Be 87%", "motion": "stretches Be–Cl"}, {"frequency_cm-1": 490, "symmetry": "B1u (∥ c)", "relative_intensity": 100, "raman_active": false, "kinetic_energy": "Be 89%", "motion": "stretches Be–Cl"}, {"frequency_cm-1": 588, "symmetry": "B3u (∥ a)", "relative_intensity": 36, "raman_active": false, "kinetic_energy": "Be 84%, Cl 16%", "motion": "stretches Be–Cl"}, {"frequency_cm-1": 597, "symmetry": "B2u (∥ b)", "relative_intensity": 36, "raman_active": false, "kinetic_energy": "Be 85%, Cl 15%", "motion": "stretches Be–Cl"}, {"frequency_cm-1": 694, "symmetry": "B1g", "relative_intensity": null, "raman_active": true, "kinetic_energy": "Be 94%", "motion": "stretches Be–Cl"}]}, "ground_state": {"method": "r²SCAN+rVV10", "program": "dft", "energy_above_hull_meV_per_atom": 16, "magnetic_order": "none"}, "notes_on_the_results": {"notes": ["By symmetry, the optical modes are 2Ag + 3B1g + 2B2g + 2B3g, seen in Raman spectra alone; B1u + 2B2u + 2B3u, seen in infrared spectra alone; and Au, seen in neither.", "The Born charges, as means over directions and each element's atoms, are 1.65 for Be and −0.83 for Cl. A line's dipole needn't follow from the mean Born charges, since their principal values run from 1.34 to 2.26 for Be and from −1.13 to −0.32 for Cl.", "The remaining notes are on the crystal's structure and ground state.", "The crystal lies 16 meV per atom above another structure of this formula, a measured one (COD 1526854) in space group I4_1/acd."]}, "run_times": {"this_property": ["r²SCAN+rVV10 finite-difference Γ-point phonons with their ground state (6 atoms, 75 k-points): 9 s on 16 vCPUs (AMD EPYC).", "r²SCAN DFPT permittivity and Born charges with their ground state (6 atoms, 75 k-points, further k-points of its own for the field's response): 12 s on 4 vCPUs (AMD EPYC).", "Together these used 3.2 vCPU-minutes."]}}